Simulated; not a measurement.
{"formula": "Ni5Cu2Ga", "space_group": "I4/mmm", "property": "orbital make-up of the electronic states", "method": {"name": "r²SCAN, with Löwdin's projections of the states", "program": "our DFT code", "known_error": "In our tests on 61 crystals, our DFT code and VASP agreed within 0.05 eV on a centre and 1 point on a share nine times in ten, but another choice of orbitals often changes a share by 10 to 60% of itself, and typically moves a centre by 0.1 eV, or by 0.3 for an early metal's d and 0.7 for a metal's p."}, "notes": ["Our DFT code projects the states on free atoms' orbitals, made orthogonal by Löwdin's method, and our own script averages over energy, so counts and shares are approximate.", "A shell's centre is the mean energy of the middle 80% of its filled states, over all its element's atoms, and its marks are the means around their 10% and 90% points. Its count includes its share of the bonds, so a formally empty shell has one too.", "Energies are from the Fermi level, and states are counted down to −12 eV, or −17 for Ga 4s and Ga 4p. A shell may have gaps between its marks, so its centre is a mean and needn't be a level. Weight in a distant band can pull a mark far out, and the centre too.", "Densities of states are of both spins, and are converged to about 5%, except beside narrow peaks and in dips. Those at the Fermi level are averaged over about 0.1 eV, so beside a steep edge they take in its tail.", "The rest of the states lies in shells that aren't named, such as most elements' outer s, or in no orbital, as between the atoms. Most metals' empty p shells aren't projected on, so their neighbours' counts and shares take in part of that weight.", "The remaining notes are on the crystal's structure and ground state.", "r²SCAN can give a metal moments that are too large, or that the real one lacks, and can choose the wrong order."], "caution": "The crystal's structure or ground state is in some doubt; see the notes after the results.", "structure": {"cell": {"a": 3.582, "c": 13.718}, "sites": [["Ni", "2a", 0, 0, 0], ["Ni", "8g", 0, 0.5, 0.1241], ["Cu", "4e", 0, 0, 0.2495], ["Ga", "2b", 0, 0, 0.5]], "relaxed_in": "r²SCAN", "starting_structure": "a calculated one from the Alexandria database"}, "values": {"filled_shells": {"Ni 3d": {"electrons_per_atom": 8.9, "centre_eV": -1.89, "lower_mark_eV": -3.9, "upper_mark_eV": -0.6}, "Cu 3d": {"electrons_per_atom": 9.7, "centre_eV": -2.93, "lower_mark_eV": -4.3, "upper_mark_eV": -1.2}, "Ga 4s": {"electrons_per_atom": 1.3, "centre_eV": -7.67, "lower_mark_eV": -10.0, "upper_mark_eV": -2.8}, "Ga 4p": {"electrons_per_atom": 2.6, "centre_eV": -4.38, "lower_mark_eV": -7.3, "upper_mark_eV": -1.8}}, "states_at_the_fermi_level_per_eV_per_atom": 0.54, "mean_states_per_eV_per_atom_in_ranges_from_the_fermi_level": {"−1.5 to 0 eV": 1.98, "−0.3 to 0 eV": 0.65, "0 to 0.3 eV": 0.67, "0 to 1.5 eV": 0.43}, "shares_at_the_fermi_level_percent": {"Ni 3d": 73, "Cu 3d": 8, "Ga 4p": 4, "Ga 4s": 2, "the rest": 13}, "states_at_the_fermi_level_per_eV_per_atom_of_its_element": {"Ni 3d": 0.63, "Cu 3d": 0.18, "Ga 4s": 0.088, "Ga 4p": 0.17}}, "ground_state": {"method": "r²SCAN", "program": "our DFT code", "energy_above_hull_meV_per_atom": 29, "magnetic_order": "ferromagnetic", "kind_of_order_is_decided_in_this_method": false}, "notes_on_the_results": {"notes": ["Within 1.5 eV of the Fermi level the density of states, per eV and atom and averaged over about 0.1 eV, is highest (3.25) at −1.15 eV. It stays above half of that from −1.63 to −0.53 eV, which reaches beyond those 1.5 eV. Within 1.5 eV of the Fermi level it is lowest (0.31) at the upper end of that range.", "The remaining notes are on the crystal's structure and ground state.", "The magnetic order is undecided, since the lowest states are too close to rank with confidence."]}, "run_times": {"this_property": ["Our DFT code, r²SCAN single point with density of states (8 atoms, 10×10×10 k-mesh, 19×19×19 k-mesh for the density of states, spin-polarised): 56 s on 16 vCPUs (AMD EPYC)."]}}